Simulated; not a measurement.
{"subject": "InGaZnO₄ with As on 11.1% of the Zn sites (1.4×10²¹ cm⁻³)", "series": ["Dopants on 11.1% of the Zn sites of InGaZnO₄ (1.4×10²¹ cm⁻³)", "As on Zn in InGaZnO₄"], "host": {"name": "InGaZnO₄", "space_group": "R3m", "conventional_vectors_ang": {"a": [-1.655, 2.867, 0.0], "b": [3.311, 0.0, 0.0], "c": [0.0, 0.0, -25.765]}, "about": "Its lattice was relaxed beforehand in our DFT code, with r²SCAN. It's a crystal with its Ga and Zn in separate layers. Real IGZO has those mixed, and in transistors is mostly amorphous.", "conduction_edge_at": "Γ", "valence_edge_at": "0.33 of the way from Γ to Z"}, "cell": {"about": "One neutral dopant in a periodic cell with the undoped lattice, so the dopants form an ordered array, all of them substitutional, with no pairs, clusters or compensating defects. It doesn't show whether so much can be dissolved, or how much of it would be active in a real sample. In particular, one neutral dopant can't form a negative DX centre by taking another's electron.", "formula": "Zn8In9Ga9O36As", "nearest_dopants_apart_ang": 9.9, "vectors_ang": [[-4.966, 8.601, 0.0], [9.932, 0.0, 0.0], [4.966, -0.956, -8.588]]}, "structure": {"method": "r²SCAN in VASP 6.6.1 (our patched build), on a k-mesh of 3×3×3, through Γ, with our own optimiser. PBEsol first relaxed 6 starts with no symmetry in a cell of 63 atoms: the dopant on its site, with its neighbours moved out or in, with a bond broken in either of two ways, and shaken. r²SCAN then relaxed the lowest few there, each with the symmetry that it nearly had, and the best once more with no symmetry and a bond stretched. That search was repeated in a cell of 28 atoms, where free electrons cost more, and its best form, if new, was tried too. A form with less symmetry is taken only if it's lower by about 0.03 eV. In r²SCAN, a dopant whose valence differs from the replaced atom's began with a moment, and unless one is given lost it, or was lower without it. A hybrid's own relaxation, which wasn't run, might trap a carrier that this leaves free. This form came from a further start in r²SCAN, with one or two bonds broken and no moment.", "known_error": "The search can miss a lower form for a dopant with two or more spare electrons. ", "site": "Zn site, beside 4 O", "point_group": "m", "dopant's_move_ang": 0.11, "bonds_ang": ["O 1.843", "O 1.844", "O 1.844", "O 2.653"], "the_replaced_atom's_bonds_ang": ["O 1.969", "O 1.993", "O 1.993", "O 1.993"], "atoms_near_the_dopant_ang": ["As 0.000 0.000 0.000", "O 0.000 -0.271 -1.822", "O -1.448 -1.038 0.474", "O 1.448 -1.038 0.474", "O 0.000 0.022 2.491", "O 0.000 2.507 0.869", "Ga -1.594 -1.010 2.672", "Ga 1.594 -1.010 2.672", "Zn 3.308 -0.067 0.084", "Zn -3.308 -0.067 0.084", "Ga 0.000 1.985 2.657", "Zn -1.686 2.858 0.047", "Zn 1.686 2.858 0.047", "Zn 1.600 -3.007 0.027", "Zn -1.600 -3.007 0.027", "In 0.000 1.819 -3.011", "In -1.688 -1.100 -2.978", "In 1.688 -1.100 -2.978", "O -1.638 2.736 -1.915", "O 1.638 2.736 -1.915", "O 3.277 -0.084 -1.874", "O -3.277 -0.084 -1.874", "O 3.288 1.838 0.633", "O -3.288 1.838 0.633", "O 1.649 -2.974 -1.924", "O -1.649 -2.974 -1.924", "O 0.000 -3.974 0.628", "O -3.252 -0.131 2.473", "O 3.252 -0.131 2.473", "O -1.617 -2.884 2.543", "O 1.617 -2.884 2.543"], "other_forms": [{"energy_over_it_eV": 0.3, "site": "Zn site, beside 4 O", "point_group": "m", "dopant's_move_ang": 0.15, "bonds_ang": ["O 1.856", "O 1.916", "O 2.163", "O 2.163"]}], "notes": ["This cell's shape keeps only a mirror of the crystal's symmetry.", "Another site or form lies close, and the other methods might prefer it."]}, "lattice_strain": {"method": "r²SCAN in VASP 6.6.1 (our patched build): the doped cell's stress, less the undoped cell's and corrected for the plane waves' cutoff and the forces left on its atoms, over the host's stiffness. This is the strain that would free the cell, to first order, averaged over the dopant's orientations. It includes the free carriers' own effect. The bands below are at the undoped lattice, and the gap's further change is the undoped host's under this strain, in r²SCAN.", "known_error": "Against measured lattices, for 17 dopants in Si, Ge, diamond, GaAs, GaSb and two oxides, the median error in the strain over the dopants' density was 0.25 Å³, or 9%, with every sign right, which passed our check. In those oxides, Nb's in SrTiO₃ was 1% too large, and Sn's in In₂O₃ 37% too small. It has no layered host.", "mean_linear_strain_percent": 0.41, "by_axis_percent": {"across c": 0.381, "along c": 0.467}, "linear_strain_over_the_dopants'_density_ang3": 3.01, "gap's_further_change_eV": -0.049}, "bands": {"method": "Each method is a self-consistent run in VASP 6.6.1 (our patched build) on the structure above, with a Gaussian smearing of 0.08 eV and no spin–orbit coupling. Our own script unfolds its orbitals by projecting them on the host's Bloch states. A doped cell's band edge is where most of the weight of the host's edge state has gone, so the dopant's own states may lie in the gap beyond it. Where the dopant splits degenerate states, an edge or valley is the mean of those that fold onto one k-point of the cell. Changes are from the same cell with no dopant, and an edge's own shift is against the mean potential at the cores of the host's atoms beyond the dopant's neighbours. A share on an atom is that of the weight within all the atoms' spheres. Carriers count as free where over half of their orbital (or 35%, if that gives a whole number of them) lies on the host's few states nearest the edge, or nearly all on its nearest dozen, and the edge itself holds some. Two filled orbitals that share one such state evenly count as one. The plane waves reach 430 eV, with the PAW files As_GW, Ga_d_GW, In_d_GW, O_GW and Zn_GW. The undoped host's Fermi surface for that many carriers comes from fine k-meshes of its primitive cell, in the same method, at 0 K, and gives the rigid bands' values. The unfolded band's shift and slope at one pair of k-points then give the values with the dopant, and those with the same carriers in a uniform background in its place. Those points lie away from the array's Bragg planes, on HSE06's surface for the nearest of 0.5, 1, 2 or 3 carriers in the cell. An ordered array also slows an orbital just by mixing in the host's states that it folds nearby, as a random alloy wouldn't. So the slope is divided by that which the same mixture of up to 14 of the nearest would have in the rigid bands. The Fermi level and the edges keep the array's repulsion between those states, except among nearly level ones, whose mean is taken. The optical mass is ne²/ε₀ωp², with ωp unscreened, so a measured plasma edge lies lower by about √ε∞. It has no enhancement by phonons. None of these functionals has the carriers' dynamical screening, which narrows a real doped crystal's gap, and only the hybrid has part of their exchange. The absorption edge is the lowest vertical transition that the carriers don't block, whether or not it's allowed, with no excitons or band tails. The band that holds no carriers is taken to shift as its edge does. The array folds host states near the conduction edge onto each other, and the dopant's self-consistent potential mixes them. The scattering potential is the root-mean-square matrix element between those that first become nearly level, about 1.51 eV from the edge and 0.73 Å⁻¹ apart, times the cell's volume. Where a second band is nearly level at the same wavevector, the mean includes the element with it too, which may be zero by symmetry. In the Born approximation the rate of scattering between them goes as its square. It isn't a mobility, and says nothing of scattering between other states. It's left out where the dopant mixes them strongly with further levels. Levels are from the doped cell's valence edge, and their ranges are over the k-points that were run. The dopant's own are the states with over a quarter of their weight on it, within the energies that were looked at. For these levels, an edge that isn't well defined is taken as the undoped cell's, aligned by the potential at the cores, or, in a cell with no free carriers or partly filled band, as its lowest empty level, if that is higher.", "known_error": "The masses missed our check against measured plasma energies: for 10 pairs of host and dopant, HSE06's median error was 32%, and the meta-GGAs' 19 to 34%. In HSE06, Mo in In₂O₃ got no mass, and counts as a miss. P in Ge was within 1%, Sn in In₂O₃ about 10% too light, C in GaAs 45% too heavy, and Nb in SrTiO₃ 65% too light. Two labs' masses for Al in ZnO themselves differ by a factor of 1.8. The rise of the absorption edge, or of the Fermi level over the valence edge, missed our check: for 10 donors in oxides and GaN, HSE06's was always above the measured one, by a median of 0.24 eV, or 82%, and the meta-GGAs' by 0.23 to 0.29 eV. It had the right order in 39 of the 41 pairs of one lab's samples that differ by over 0.05 eV. The gap's narrowing by carriers missed our check: for Si in β-Ga₂O₃ and Zn in GaAs, HSE06 gave only about 12% of that inferred from measurements, and the meta-GGAs about 5%. Which of a dopant's carriers are bound, and its own levels, weren't checked against measurements, and one dopant in a cell can't be a mixture of charge states. Mo on 6.25% of In₂O₃'s In sites has no free electrons here in HSE06, though measured Mo-doped films have 2 to 5×10²⁰ cm⁻³. In our tests on F in ZnO and Al in Si, a cutoff of 620 eV with finer grids moved the meta-GGAs' change of gap, Fermi level and mass by at most 1%. For Al in 54 atoms of Si, a finer k-mesh moved HSE06's by 3%, 1% and under 1%. The array's shape matters. For 147 dopants in two shapes of cell, scaled to one concentration, r²SCAN's change of gap differed by a median of 0.012 eV (28% of it), and for one in ten by over 0.04 eV, or more than its own size. Between two shapes of cell, for 120 donors and acceptors in r²SCAN, the dopant's effect on the Fermi level differed by a median of 0.006 eV (2% of its depth), and for one in ten by over 0.04 eV (9%). Its effect on the mass differed by under 4% of the mass for nine in ten.", "HSE06, a screened hybrid": {"k_mesh": "2×2×2, shifted off Γ", "spin": "It was run without spin.", "outcome": "Each dopant gives 1 free electron to the host's conduction band, or 1.4×10²¹ cm⁻³.", "undoped_gap_eV": 2.995, "conduction_edge": {"shift_eV": 0.078, "weight_kept_percent": 82, "on_the_dopant_percent": 4.7, "split_between": [{"shift_eV": -2.072, "weight_percent": 14}, {"shift_eV": 0.078, "weight_percent": 82}]}, "valence_edge": {"note": "It isn't well defined, since the dopant spreads its weight over levels that lie well apart.", "split_between": [{"shift_eV": -0.238, "weight_percent": 13}, {"shift_eV": -0.03, "weight_percent": 29}, {"shift_eV": 0.125, "weight_percent": 18}]}, "free_electrons": {"with_the_dopant": {"fermi_level_above_the_conduction_edge_eV": 1.154, "optical_mass_in_electron_masses": 0.481, "unscreened_plasma_energy_eV": 1.98}, "undoped_in_a_uniform_background": {"gap_change_eV": -0.13, "fermi_level_above_the_conduction_edge_eV": 1.374, "absorption_edge's_rise_eV": 1.253, "optical_mass_in_electron_masses": 0.441, "unscreened_plasma_energy_eV": 2.06}, "undoped_with_rigid_bands": {"fermi_level_above_the_conduction_edge_eV": 1.329, "absorption_edge's_rise_eV": 1.338, "optical_mass_in_electron_masses": 0.453, "optical_mass_by_axis": {"across c": 0.424, "along c": 0.526}, "unscreened_plasma_energy_eV": 2.04, "states_at_the_fermi_level_per_eV_cm3": 2e+21}}, "band_at_the_fermi_surface": {"slope_over_the_undoped_band's": 0.94, "with_only_the_seven_nearest_put_down_to_the_array": 0.94, "with_the_array's_own_slowing": 0.92, "weight_kept_percent": 92, "on_the_dopant_percent": 1.5, "mostly_in_its_shell": "p", "on_the_replaced_atom_when_undoped_percent": 0.9}, "scattering_potential_for_electrons_eV_ang3": 57.0, "impurity_bands_in_the_gap": [{"mean_eV": 0.08, "range_eV": [0.02, 0.13], "filled_percent": 100, "on_the_dopant_percent": 0, "on_its_neighbours_percent": 26, "can_hold_electrons": 2}, {"mean_eV": 1.12, "range_eV": [0.92, 1.19], "filled_percent": 100, "on_the_dopant_percent": 22, "on_its_neighbours_percent": 59, "can_hold_electrons": 2}], "energies_looked_at_eV": [-1.4, 6.6]}, "r²SCAN, a meta-GGA": {"k_mesh": "5×5×5, through Γ", "spin": "It was run without spin.", "outcome": "Each dopant gives 1 free electron to the host's conduction band, or 1.4×10²¹ cm⁻³.", "undoped_gap_eV": 1.749, "gap_change_eV": 0.26, "conduction_edge": {"shift_eV": 0.265, "weight_kept_percent": 74, "on_the_dopant_percent": 6.4, "split_between": [{"shift_eV": -1.181, "weight_percent": 22}, {"shift_eV": 0.265, "weight_percent": 74}]}, "valence_edge": {"shift_eV": 0.004, "weight_kept_percent": 53, "on_the_dopant_percent": 0.3, "split_between": [{"shift_eV": -0.298, "weight_percent": 13}, {"shift_eV": -0.049, "weight_percent": 32}, {"shift_eV": 0.085, "weight_percent": 21}]}, "free_electrons": {"with_the_dopant": {"fermi_level_above_the_conduction_edge_eV": 1.072, "fermi_level_above_the_valence_edge_eV": 3.081, "absorption_edge's_rise_eV": 1.341, "optical_mass_in_electron_masses": 0.51, "unscreened_plasma_energy_eV": 1.92}, "undoped_in_a_uniform_background": {"gap_change_eV": -0.002, "fermi_level_above_the_conduction_edge_eV": 1.344, "absorption_edge's_rise_eV": 1.351, "optical_mass_in_electron_masses": 0.463, "unscreened_plasma_energy_eV": 2.01}, "undoped_with_rigid_bands": {"fermi_level_above_the_conduction_edge_eV": 1.338, "absorption_edge's_rise_eV": 1.346, "optical_mass_in_electron_masses": 0.464, "optical_mass_by_axis": {"across c": 0.444, "along c": 0.512}, "unscreened_plasma_energy_eV": 2.01, "states_at_the_fermi_level_per_eV_cm3": 2.1e+21}}, "band_at_the_fermi_surface": {"slope_over_the_undoped_band's": 0.91, "with_only_the_seven_nearest_put_down_to_the_array": 0.91, "with_the_array's_own_slowing": 0.89, "weight_kept_percent": 91, "on_the_dopant_percent": 1.6, "mostly_in_its_shell": "p", "on_the_replaced_atom_when_undoped_percent": 0.8}, "scattering_potential_for_electrons_eV_ang3": 57.0, "impurity_bands_in_the_gap": [{"mean_eV": 0.8, "range_eV": [0.56, 0.88], "filled_percent": 100, "on_the_dopant_percent": 19, "on_its_neighbours_percent": 60, "can_hold_electrons": 2}], "energies_looked_at_eV": [-1.4, 5.5]}, "TASK, a meta-GGA made for band gaps": {"k_mesh": "5×5×5, through Γ", "spin": "It was run without spin.", "outcome": "Each dopant gives 1 free electron to the host's conduction band, or 1.4×10²¹ cm⁻³.", "undoped_gap_eV": 2.672, "gap_change_eV": 0.113, "conduction_edge": {"shift_eV": 0.129, "weight_kept_percent": 85, "on_the_dopant_percent": 3.6, "split_between": [{"shift_eV": -2.017, "weight_percent": 11}, {"shift_eV": 0.129, "weight_percent": 84}]}, "valence_edge": {"shift_eV": 0.016, "weight_kept_percent": 52, "on_the_dopant_percent": 0.3, "split_between": [{"shift_eV": -0.32, "weight_percent": 14}, {"shift_eV": -0.049, "weight_percent": 32}, {"shift_eV": 0.116, "weight_percent": 21}]}, "free_electrons": {"with_the_dopant": {"fermi_level_above_the_conduction_edge_eV": 1.073, "fermi_level_above_the_valence_edge_eV": 3.858, "absorption_edge's_rise_eV": 1.197, "optical_mass_in_electron_masses": 0.513, "unscreened_plasma_energy_eV": 1.91}, "undoped_in_a_uniform_background": {"gap_change_eV": -0.034, "fermi_level_above_the_conduction_edge_eV": 1.262, "absorption_edge's_rise_eV": 1.239, "optical_mass_in_electron_masses": 0.47, "unscreened_plasma_energy_eV": 2.0}, "undoped_with_rigid_bands": {"fermi_level_above_the_conduction_edge_eV": 1.249, "absorption_edge's_rise_eV": 1.26, "optical_mass_in_electron_masses": 0.474, "optical_mass_by_axis": {"across c": 0.443, "along c": 0.549}, "unscreened_plasma_energy_eV": 1.99, "states_at_the_fermi_level_per_eV_cm3": 2.1e+21}}, "band_at_the_fermi_surface": {"slope_over_the_undoped_band's": 0.92, "with_only_the_seven_nearest_put_down_to_the_array": 0.92, "with_the_array's_own_slowing": 0.9, "weight_kept_percent": 92, "on_the_dopant_percent": 1.4, "mostly_in_its_shell": "p", "on_the_replaced_atom_when_undoped_percent": 0.8}, "scattering_potential_for_electrons_eV_ang3": 50.0, "impurity_bands_in_the_gap": [{"mean_eV": 0.8, "range_eV": [0.64, 0.87], "filled_percent": 100, "on_the_dopant_percent": 18, "on_its_neighbours_percent": 62, "can_hold_electrons": 2}], "energies_looked_at_eV": [-1.4, 6.3]}, "LAK, a meta-GGA made for gaps and bonding": {"k_mesh": "5×5×5, through Γ", "spin": "It was run without spin.", "outcome": "Each dopant gives 1 free electron to the host's conduction band, or 1.4×10²¹ cm⁻³.", "undoped_gap_eV": 1.981, "gap_change_eV": 0.24, "conduction_edge": {"shift_eV": 0.252, "weight_kept_percent": 77, "on_the_dopant_percent": 5.7, "split_between": [{"shift_eV": -1.349, "weight_percent": 18}, {"shift_eV": 0.252, "weight_percent": 77}]}, "valence_edge": {"shift_eV": 0.012, "weight_kept_percent": 52, "on_the_dopant_percent": 0.3, "split_between": [{"shift_eV": -0.304, "weight_percent": 13}, {"shift_eV": -0.045, "weight_percent": 32}, {"shift_eV": 0.1, "weight_percent": 21}]}, "free_electrons": {"with_the_dopant": {"fermi_level_above_the_conduction_edge_eV": 1.068, "fermi_level_above_the_valence_edge_eV": 3.289, "absorption_edge's_rise_eV": 1.316, "optical_mass_in_electron_masses": 0.509, "unscreened_plasma_energy_eV": 1.92}, "undoped_in_a_uniform_background": {"gap_change_eV": 0.017, "fermi_level_above_the_conduction_edge_eV": 1.312, "absorption_edge's_rise_eV": 1.337, "optical_mass_in_electron_masses": 0.463, "unscreened_plasma_energy_eV": 2.02}, "undoped_with_rigid_bands": {"fermi_level_above_the_conduction_edge_eV": 1.309, "absorption_edge's_rise_eV": 1.317, "optical_mass_in_electron_masses": 0.464, "optical_mass_by_axis": {"across c": 0.443, "along c": 0.511}, "unscreened_plasma_energy_eV": 2.01, "states_at_the_fermi_level_per_eV_cm3": 2.1e+21}}, "band_at_the_fermi_surface": {"slope_over_the_undoped_band's": 0.91, "with_only_the_seven_nearest_put_down_to_the_array": 0.91, "with_the_array's_own_slowing": 0.89, "weight_kept_percent": 91, "on_the_dopant_percent": 1.6, "mostly_in_its_shell": "p", "on_the_replaced_atom_when_undoped_percent": 0.9}, "scattering_potential_for_electrons_eV_ang3": 55.0, "impurity_bands_in_the_gap": [{"mean_eV": 0.83, "range_eV": [0.62, 0.9], "filled_percent": 100, "on_the_dopant_percent": 19, "on_its_neighbours_percent": 61, "can_hold_electrons": 2}], "energies_looked_at_eV": [-1.5, 5.7]}, "agreement": "The methods agree on the number of free carriers. At the undoped lattice the gap widens in r²SCAN, TASK and LAK. Against the rigid bands', the optical mass changes by no more than 8% in HSE06, and rises in r²SCAN, TASK and LAK. That difference may be due to the correction for the array, rather than to the functionals."}, "run_times": ["PBEsol relaxation of a doped cell in VASP, 12 runs (28 to 63 atoms): 46 to 464 s each on 8 vCPUs (AMD EPYC, Intel Xeon).", "r²SCAN relaxation of a doped cell in VASP, 7 runs (28 to 63 atoms): 456 to 9,307 s each on 32 vCPUs (AMD EPYC, Intel Xeon).", "r²SCAN relaxation of a doped cell in VASP, 3 runs (28 atoms): 1,016 to 4,026 s each on 16 vCPUs (AMD EPYC, Intel Xeon).", "r²SCAN relaxation of a doped cell in VASP, 2 runs (28 atoms): 716 to 1,406 s each on 8 vCPUs (Intel Xeon).", "r²SCAN bands of the doped cell in VASP (63 atoms): 1,871 s on 32 vCPUs (Intel Xeon).", "r²SCAN stress of the doped cell in VASP (63 atoms): 4,195 s on 32 vCPUs (AMD EPYC).", "r²SCAN stress of the undoped cell in VASP (63 atoms): 3,792 s on 32 vCPUs (AMD EPYC).", "r²SCAN bands of the undoped cell in VASP (63 atoms): 2,263 s on 32 vCPUs (AMD EPYC).", "r²SCAN bands of the undoped cell with carriers in a uniform background in VASP (63 atoms): 2,370 s on 32 vCPUs (AMD EPYC).", "TASK bands of the doped cell in VASP (63 atoms): 2,268 s on 32 vCPUs (AMD EPYC).", "TASK bands of the undoped cell in VASP (63 atoms): 4,301 s on 32 vCPUs (AMD EPYC).", "TASK bands of the undoped cell with carriers in a uniform background in VASP (63 atoms): 6,111 s on 32 vCPUs (AMD EPYC).", "LAK bands of the doped cell in VASP (63 atoms): 1,854 s on 32 vCPUs (Intel Xeon).", "LAK bands of the undoped cell in VASP (63 atoms): 1,437 s on 32 vCPUs (Intel Xeon).", "LAK bands of the undoped cell with carriers in a uniform background in VASP (63 atoms): 2,678 s on 32 vCPUs (AMD EPYC).", "HSE06 bands of the doped cell in VASP (63 atoms): 9,079 s on 32 vCPUs (AMD EPYC).", "HSE06 bands of the undoped cell in VASP (63 atoms): 5,249 s on 32 vCPUs (AMD EPYC).", "HSE06 bands of the undoped cell with carriers in a uniform background in VASP (63 atoms): 11,354 s on 32 vCPUs (Intel Xeon)."]}